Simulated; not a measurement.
{"formula": "Au5Zn2Ga2", "space_group": "C2/m", "property": "plasma frequency and Fermi velocity", "method": {"name": "r²SCAN", "program": "The DFT code and BoltzTraP2 26.3.1", "known_error": "In our tests on 28 metals, its plasma frequencies missed the measured ones by 13% in the median and were mostly too high, most of all in the magnets Fe and FeSn, at 1.7 and 2.6 times the measured."}, "notes": ["BoltzTraP2 interpolated the bands from 7491 irreducible k-points. The sums over the Fermi surface are at 300 K, without spin–orbit coupling. The plasma frequency is Drude's, unscreened. All electrons are taken to have one mean free path λ, which isn't calculated. Correlations that make electrons heavier are left out."], "caution": "The crystal's structure or ground state is in some doubt; see the notes after the results.", "structure": {"cell": {"a": 13.57, "b": 3.555, "c": 6.77, "beta": 92.51}, "sites": [["Au", "2a", 0, 0, 0], ["Au", "4i", 0.1706, 0, 0.7813], ["Au", "4i", 0.3444, 0, 0.5647], ["Zn", "4i", 0.4766, 0, 0.2966], ["Ga", "4i", 0.1796, 0, 0.1647]], "relaxed_in": "r²SCAN", "starting_structure": "a calculated one from the Alexandria database"}, "values": {"plasma_frequency_eV": 5.96, "rms_fermi_velocity_1e5_m_per_s": 9.21, "resistivity_times_mean_free_path_1e-16_ohm_m2": 13.5, "lowest_plasma_frequency_eV": 5.45, "highest_plasma_frequency_eV": 6.41, "resistivity_times_mean_free_path_along_best_axis_1e-16_ohm_m2": 12.2, "resistivity_times_mean_free_path_along_worst_axis_1e-16_ohm_m2": 15.3}, "ground_state": {"method": "r²SCAN", "program": "dft", "energy_above_hull_meV_per_atom": 25, "magnetic_order": "none"}, "notes_on_the_results": {"notes": ["The plasma frequency is 6.41 eV at 5° from [101], 5.99 along b and 5.45 at 29° from c, with a root mean square of 5.96. On their own k-mesh, these sums have 0.29 states per eV and atom at the Fermi level.", "The resistivity times λ is 12.2 × 10⁻¹⁶ Ω m² at 2° from [101], 13.3 along b and 15.3 at 22° from c, with a harmonic mean of 13.5.", "The remaining notes are on the crystal's structure and ground state.", "The crystal's relaxation moved far from the starting structure."]}, "run_times": {"this_property": ["r²SCAN single point with band energies, 18 runs (9 atoms, 270 k-points): from 12 s (bands at 338 k-points) to 46 s (bands at 936 k-points) on 16 vCPUs, summing to 6.4 min.", "BoltzTraP2, band interpolation and Boltzmann transport, 4 runs (9 atoms, 7 bands): from 11 s (338 irreducible k-points) to 39 s (2,577 irreducible k-points) on 4 vCPUs, summing to 75 s.", "BoltzTraP2, band interpolation and Boltzmann transport (9 atoms, 7 bands, 7,491 irreducible k-points): 2.3 min on 32 vCPUs (AMD EPYC).", "Together these used 3.0 vCPU-hours."]}}